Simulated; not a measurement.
{"formula": "TlCrS2", "space_group": "R3m", "property": "effective masses", "method": {"name": "r²SCAN without spin–orbit coupling or phonons, as the bare bands' conductivity masses, averaged over each edge's carriers at 300 K", "program": "The DFT code and BoltzTraP2 26.3.1", "known_error": "We have no test on magnets, whose masses depend strongly on the functional."}, "notes": ["A carrier's mass is the harmonic mean over directions.", "The distance to the next band is the least at one k-point, among the states within 0.1 eV of the edge.", "A density-of-states mass is that of one band with both spins which would hold as many carriers.", "The moments are held in their order, which a real crystal may have lost at 300 K. Another order, even of nearly the same energy, can halve or double a heavy mass.", "Coordinates of k are in the reciprocal axes of the conventional cell.", "The remaining notes are on the crystal's structure and ground state.", "r²SCAN can choose the wrong magnetic order, or give one to a crystal that really has none."], "caution": "Some of these results are doubtful; see the notes after them.", "values": {"electron_mass_mₑ": 0.5, "electron_masses_by_direction_mₑ": {"in the ab plane": 0.47, "along c": 0.59}, "electron_density_of_states_mass_mₑ": 1.1, "effective_density_of_conduction_states_at_300_K_per_cm3": 2.7e+19, "conduction_bottom_at": "near k = (0.4, 0.21, 0.5)", "distance_to_the_next_conduction_band_of_its_spin_eV": 1.37, "distance_to_the_conduction_bottom_of_the_other_spin_eV": 0.25, "hole_mass_mₑ": 0.61, "hole_masses_by_direction_mₑ": {"in the ab plane": 1.5, "along c": 0.28}, "hole_density_of_states_mass_mₑ": 0.6, "effective_density_of_valence_states_at_300_K_per_cm3": 1.2e+19, "valence_top_at": "zone-boundary point k = (0, 0, 1.5)", "distance_to_the_next_valence_band_of_its_spin_eV": 0.7, "distance_to_the_valence_top_of_the_other_spin_eV": 0.08}, "structure": {"cell": {"a": 3.598, "c": 22.183}, "sites": [["Tl", "3a", 0, 0, 0], ["Cr", "3a", 0, 0, 0.167], ["S", "3a", 0, 0, 0.5575], ["S", "3a", 0, 0, 0.7757]], "relaxed_in": "r²SCAN", "starting_structure": "a measured one from the Crystallography Open Database"}, "ground_state": {"method": "r²SCAN", "program": "dft", "energy_above_hull_meV_per_atom": 10, "magnetic_order": "ferromagnetic", "kind_of_order_is_decided_in_this_method": false}, "notes_on_the_results": {"notes": ["Spin–orbit coupling, which is left out, takes much of r²SCAN's gap, so the real masses may be far from these, and even several times lighter.", "The gap of these bands, 0.20 eV, is well under HSE06's, 0.40, but HSE06 can overstate the gaps of such compounds, so either may be the nearer.", "The real crystal may be a metal, without these band edges.", "The remaining notes are on the crystal's structure and ground state.", "The magnetic order is undecided, since the lowest states are too close to rank with confidence.", "The gap depends on the order: in r²SCAN and on the same k-points, another state, with opposed spins and no net moment, has a gap that is 0.21 eV wider.", "Calculated moments can open a gap as narrow as this crystal's in one that is really a metal, as r²SCAN's do in TaSe₂, though a real gap may also be wider."]}, "run_times": {"this_property": ["r²SCAN single point with band energies, 5 runs (4 atoms, 512 k-points, spin-polarised): from 15 s (bands at 1 k-point) to 34 s (bands at 282 k-points) on 4 vCPUs (AMD EPYC), summing to 2.0 min.", "r²SCAN single point with band energies, 2 runs (4 atoms, 512 k-points, bands at 320 k-points, spin-polarised): 9 to 10 s each on 16 vCPUs (AMD EPYC).", "BoltzTraP2, band interpolation and Boltzmann transport (4 atoms, 4 bands, 642 irreducible k-points): 41 s on 4 vCPUs (Intel Xeon).", "Together these used 16 vCPU-minutes."]}}